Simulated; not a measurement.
{"formula": "InTi2(PO4)3", "space_group": "R-3c", "property": "effective masses", "method": {"name": "r²SCAN+U without spin–orbit coupling or phonons, as the bare bands' conductivity masses, averaged over each edge's carriers at 300 K", "program": "The DFT code and BoltzTraP2 26.3.1"}, "notes": ["A carrier's mass is the harmonic mean over directions.", "The distance to the next band is the least at one k-point, among the states within 0.1 eV of the edge.", "Coordinates of k are in the reciprocal axes of the conventional cell.", "The remaining notes are on the crystal's structure and ground state.", "In our tests on oxides, the gap in r²SCAN with a U missed measured ones by 0.5 eV on average, and was about as often too wide as too narrow."], "caution": "Some of these results are doubtful; see the notes after them.", "structure": {"cell": {"a": 8.379, "c": 23.479}, "sites": [["In", "6b", 0, 0, 0], ["Ti", "12c", 0, 0, 0.151], ["P", "18e", 0.2818, 0, 0.25], ["O", "36f", 0.0304, 0.1985, 0.8999], ["O", "36f", 0.0585, 0.2103, 0.1986]], "relaxed_in": "r²SCAN+U (U = 1.4 eV on Ti)", "starting_structure": "a guess, made by putting other elements into another crystal's structure, and relaxing or resizing it with learned potentials"}, "values": {"electron_mass_mₑ": 9.5, "electron_masses_by_direction_mₑ": {"in the ab plane": 10, "along c": 8.3}, "electron_density_of_states_mass_mₑ": 16, "effective_density_of_conduction_states_at_300_K_per_cm3": 1.6e+21, "conduction_bottom_at": "near k = (0.25, 0.01, 0.43)", "distance_to_the_next_conduction_band_eV": 0.0, "hole_mass_mₑ": 5.0, "hole_masses_by_direction_mₑ": {"in the ab plane": 9.4, "along c": 2.5}, "hole_density_of_states_mass_mₑ": 7.8, "effective_density_of_valence_states_at_300_K_per_cm3": 5.5e+20, "valence_top_at": "zone-boundary point k = (0, 0.5, 1)", "distance_to_the_next_valence_band_eV": 0.0}, "ground_state": {"method": "r²SCAN+U", "program": "dft", "energy_above_hull_meV_per_atom": 14, "magnetic_order": "none"}, "notes_on_the_results": {"notes": ["A check of the slopes at some points suggests that the interpolation makes the holes about 9% too heavy."], "on_the_method": {"known_error": "We have no test on bands as narrow as its electrons' and holes', whose masses depend strongly on the functional and the U, and whose real carriers often hop as small polarons."}}, "run_times": {"this_property": ["r²SCAN+U single point with band energies, 6 runs (36 atoms, 108 k-points): from 15 s (bands at 1 k-point) to 2.8 min (bands at 320 k-points) on 16 vCPUs, summing to 6.6 min.", "BoltzTraP2, band interpolation and Boltzmann transport (36 atoms, 14 bands, 268 irreducible k-points): 5 s on 4 vCPUs (AMD EPYC).", "Together these used 1.8 vCPU-hours."]}}